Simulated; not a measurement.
{"material": "amorphous Al₀.₇Si₀.₃O₁.₂N₀.₃ on GaN", "family": "amorphous insulators on GaN and silicon carbide", "design": {"channel": "GaN", "host": "Al", "guest": "Si", "share": 0.3, "nitrogen": 0.2}, "what": "one periodic stack of amorphous Al₀.₇Si₀.₃O₁.₂N₀.₃ and GaN(0001), with two interfaces", "formula": "Al37Ga120H18N137O71Si16", "method": "Quenched from the melt with the learned potential PET-MAD, and partly relaxed in r²SCAN with the channel's inner planes held. The barriers use this stack's line-up, HSE06 edges for the channel, and dielectric-dependent PBE0 edges for the vibrating glass. The channel is two mirrored halves, whose backs are capped with hydrogen and face each other across a gap.", "check_against_measurements": {"summary": "Barriers for holes were compared with 18 photoemission values from three groups, mostly of simple oxides on GaN. A change of insulator within one group's values was 0.63 eV off, against 1.03 eV for predicting no change, but among the metal oxides alone it was hardly better than predicting no change. Barriers for electrons failed the same check (1.6 eV off, no better than no change), and oxynitrides, the interface's own dipole and the other properties are unchecked.", "properties": {"barrier for holes": {"bar": "missed, with an error in a change of 0.63 eV, where 0.5 was allowed and predicting no change gives 1.03", "least_change_taken_as_resolved": "0.65 eV"}}, "failed": {"barrier for electrons": "an error in a change of 1.63 eV, against a bar of 0.50 and 1.60 for predicting no change"}}, "known_limit": "Against 12 measured cases on GaN and SiC, ten of this method's conduction edges were within about 0.8 eV, as often high as low. MgO's was about 3 eV too low, and that of an oxide of Al and Ti 1.5 eV too high. So a change in the barrier for electrons between insulators was no better than predicting none.", "caveats": ["By our own rule, a cell is partly crystallised if its cations' strongest Bragg peak is over half a perfect crystal's. Glassy ones have 0.15 to 0.4 of it, and some lie between.", "The hybrid's gaps of these glasses can miss those of real films by about 2 eV either way. Silica's is 9.9 eV against a measured 8.9 (Afanas'ev and Stesmans, 2000), and MgO's barriers on GaN are 2.3 eV for holes and 0.1 for electrons, against a measured 1.2 and 2.8 (Supardan and colleagues, 2019)."], "against_photoemission": "This very pair wasn't compared. In the check's Al₂O₃ on GaN, the insulator's conduction edge over the channel's valence edge is 0.13 eV above the median of 3 series of measurements (whose values span 0.8 eV), and the barrier for holes is within 0.1 eV of the median of 2 series of measurements (whose values span 0.8 eV). Nitrogen moves the valence edge, and this design may miss by another amount.", "quench_ps": 13.8, "partly_crystallised": false, "strongest_bragg_peak_of_the_cations": 0.208, "barriers_ev": {"electrons": 2.845, "holes": 0.468}, "r2scan_gap_at_one_k_point_ev": 0.094, "largest_force_left_ev_angstrom": 0.063, "structure_from_learned_potential": {"lattice_angstrom": [[9.567, 5.524, 0.0], [-9.567, 5.524, 0.0], [0.0, 0.0, 47.612]], "sites_fractional": [["Ga", 0.0008, 0.4983, 0.5868], ["Ga", 0.1633, 0.8314, 0.5878], ["Ga", 0.0054, 0.0066, 0.5922], ["Ga", 0.1718, 0.3316, 0.5895], ["Ga", 0.329, 0.6619, 0.5902], ["Ga", 0.3426, 0.1688, 0.5893], ["Ga", 0.5018, 0.5013, 0.5875], ["Ga", 0.6606, 0.8311, 0.5885], ["Ga", 0.4958, 0.9964, 0.5895], ["Ga", 0.6716, 0.3323, 0.5856], ["Ga", 0.8318, 0.672, 0.5884], ["Ga", 0.833, 0.1617, 0.5903], ["N", 0.1649, 0.6658, 0.575], ["N", 0.33, 0.9982, 0.5754], ["N", 0.1715, 0.1649, 0.5762], ["N", 0.3346, 0.4992, 0.5757], ["N", 0.4959, 0.8305, 0.5752], ["N", 0.5044, 0.3354, 0.5749], ["N", 0.6657, 0.6681, 0.5748], ["N", 0.8344, 0.9962, 0.5773], ["N", 0.667, 0.1623, 0.5754], ["N", 0.8363, 0.5057, 0.5755], ["N", 0.9994, 0.8387, 0.5763], ["N", 0.0027, 0.331, 0.576], ["Ga", 0.1673, 0.6669, 0.5343], ["Ga", 0.3332, 1.0, 0.5346], ["Ga", 0.167, 0.1657, 0.5351], ["Ga", 0.3332, 0.5002, 0.5347], ["Ga", 0.4992, 0.8329, 0.5347], ["Ga", 0.4997, 0.3333, 0.534], ["Ga", 0.6665, 0.6671, 0.5341], ["Ga", 0.834, 0.9994, 0.5354], ["Ga", 0.6667, 0.1649, 0.5345], ["Ga", 0.8342, 0.5016, 0.5341], ["Ga", 0.0001, 0.8351, 0.535], ["Ga", 0.0005, 0.3324, 0.5348], ["N", 0.0, 0.5, 0.5213], ["N", 0.1667, 0.8333, 0.5213], ["N", 0.0, 0.0, 0.5213], ["N", 0.1667, 0.3333, 0.5213], ["N", 0.3333, 0.6667, 0.5213], ["N", 0.3333, 0.1667, 0.5213], ["N", 0.5, 0.5, 0.5213], ["N", 0.6667, 0.8333, 0.5213], ["N", 0.5, 0.0, 0.5213], ["N", 0.6667, 0.3333, 0.5213], ["N", 0.8333, 0.6667, 0.5213], ["N", 0.8333, 0.1667, 0.5213], ["Ga", 0.0, 0.5, 0.4802], ["Ga", 0.1667, 0.8333, 0.4802], ["Ga", 0.0, 0.0, 0.4802], ["Ga", 0.1667, 0.3333, 0.4802], ["Ga", 0.3333, 0.6667, 0.4802], ["Ga", 0.3333, 0.1667, 0.4802], ["Ga", 0.5, 0.5, 0.4802], ["Ga", 0.6667, 0.8333, 0.4802], ["Ga", 0.5, 0.0, 0.4802], ["Ga", 0.6667, 0.3333, 0.4802], ["Ga", 0.8333, 0.6667, 0.4802], ["Ga", 0.8333, 0.1667, 0.4802], ["N", 0.1667, 0.6667, 0.4668], ["N", 0.3333, 1.0, 0.4668], ["N", 0.1667, 0.1667, 0.4668], ["N", 0.3333, 0.5, 0.4668], ["N", 0.5, 0.8333, 0.4668], ["N", 0.5, 0.3333, 0.4668], ["N", 0.6667, 0.6667, 0.4668], ["N", 0.8333, 1.0, 0.4668], ["N", 0.6667, 0.1667, 0.4668], ["N", 0.8333, 0.5, 0.4668], ["N", 0.0, 0.8333, 0.4668], ["N", 1.0, 0.3333, 0.4668], ["Ga", 0.1667, 0.6667, 0.4256], ["Ga", 0.3333, 1.0, 0.4256], ["Ga", 0.1667, 0.1667, 0.4256], ["Ga", 0.3333, 0.5, 0.4256], ["Ga", 0.5, 0.8333, 0.4256], ["Ga", 0.5, 0.3333, 0.4256], ["Ga", 0.6667, 0.6667, 0.4256], ["Ga", 0.8333, 1.0, 0.4256], ["Ga", 0.6667, 0.1667, 0.4256], ["Ga", 0.8333, 0.5, 0.4256], ["Ga", 0.0, 0.8333, 0.4256], ["Ga", 1.0, 0.3333, 0.4256], ["N", 0.0, 0.5, 0.4122], ["N", 0.1667, 0.8333, 0.4122], ["N", 0.0, 0.0, 0.4122], ["N", 0.1667, 0.3333, 0.4122], ["N", 0.3333, 0.6667, 0.4122], ["N", 0.3333, 0.1667, 0.4122], ["N", 0.5, 0.5, 0.4122], ["N", 0.6667, 0.8333, 0.4122], ["N", 0.5, 0.0, 0.4122], ["N", 0.6667, 0.3333, 0.4122], ["N", 0.8333, 0.6667, 0.4122], ["N", 0.8333, 0.1667, 0.4122], ["Ga", 0.0, 0.5, 0.3711], ["Ga", 0.1667, 0.8333, 0.3711], ["Ga", 0.0, 0.0, 0.3711], ["Ga", 0.1667, 0.3333, 0.3711], ["Ga", 0.3333, 0.6667, 0.3711], ["Ga", 0.3333, 0.1667, 0.3711], ["Ga", 0.5, 0.5, 0.3711], ["Ga", 0.6667, 0.8333, 0.3711], ["Ga", 0.5, 0.0, 0.3711], ["Ga", 0.6667, 0.3333, 0.3711], ["Ga", 0.8333, 0.6667, 0.3711], ["Ga", 0.8333, 0.1667, 0.3711], ["N", 0.1667, 0.6667, 0.3577], ["N", 0.3333, 1.0, 0.3577], ["N", 0.1667, 0.1667, 0.3577], ["N", 0.3333, 0.5, 0.3577], ["N", 0.5, 0.8333, 0.3577], ["N", 0.5, 0.3333, 0.3577], ["N", 0.6667, 0.6667, 0.3577], ["N", 0.8333, 1.0, 0.3577], ["N", 0.6667, 0.1667, 0.3577], ["N", 0.8333, 0.5, 0.3577], ["N", 0.0, 0.8333, 0.3577], ["N", 1.0, 0.3333, 0.3577], ["H", 0.3333, 1.0, 0.3362], ["H", 0.1667, 0.1667, 0.3362], ["H", 0.3333, 0.5, 0.3362], ["H", 0.5, 0.8333, 0.3362], ["H", 0.6667, 0.6667, 0.3362], ["H", 0.6667, 0.1667, 0.3362], ["H", 0.8333, 0.5, 0.3362], ["H", 0.0, 0.8333, 0.3362], ["H", 1.0, 0.3333, 0.3362], ["Ga", 0.0071, 0.5004, 0.9999], ["Ga", 0.1675, 0.8347, 0.0005], ["Ga", 0.0078, 0.0086, 0.0006], ["Ga", 0.1688, 0.3318, 0.9986], ["Ga", 0.3375, 0.6666, 0.0029], ["Ga", 0.3364, 0.173, 0.0012], ["Ga", 0.5016, 0.5051, 1.0], ["Ga", 0.6817, 0.8415, 0.0015], ["Ga", 0.5048, 0.0007, 0.0038], ["Ga", 0.6691, 0.3319, 0.9996], ["Ga", 0.8356, 0.6693, 0.9989], ["Ga", 0.8402, 0.1763, 0.9988], ["N", 0.1709, 0.6704, 0.0142], ["N", 0.3377, 0.0033, 0.0122], ["N", 0.1721, 0.1685, 0.015], ["N", 0.3358, 0.4996, 0.014], ["N", 0.5082, 0.8363, 0.0132], ["N", 0.5067, 0.3396, 0.0129], ["N", 0.6693, 0.6682, 0.0134], ["N", 0.843, 0.012, 0.0141], ["N", 0.6673, 0.1674, 0.0139], ["N", 0.8366, 0.5008, 0.0111], ["N", 0.0017, 0.8358, 0.0131], ["N", 0.0057, 0.3376, 0.0145], ["Ga", 0.1663, 0.6664, 0.0549], ["Ga", 0.333, 0.0005, 0.0548], ["Ga", 0.1667, 0.1673, 0.0551], ["Ga", 0.3328, 0.4983, 0.0548], ["Ga", 0.5014, 0.8333, 0.0553], ["Ga", 0.5012, 0.3346, 0.0545], ["Ga", 0.6669, 0.6663, 0.0546], ["Ga", 0.8357, 0.0029, 0.0548], ["Ga", 0.6682, 0.1677, 0.0551], ["Ga", 0.8343, 0.5004, 0.0538], ["Ga", 0.9998, 0.8338, 0.0544], ["Ga", 0.0012, 0.3338, 0.0545], ["N", 0.0, 0.5, 0.068], ["N", 0.1667, 0.8333, 0.068], ["N", 0.0, 0.0, 0.068], ["N", 0.1667, 0.3333, 0.068], ["N", 0.3333, 0.6667, 0.068], ["N", 0.3333, 0.1667, 0.068], ["N", 0.5, 0.5, 0.068], ["N", 0.6667, 0.8333, 0.068], ["N", 0.5, 0.0, 0.068], ["N", 0.6667, 0.3333, 0.068], ["N", 0.8333, 0.6667, 0.068], ["N", 0.8333, 0.1667, 0.068], ["Ga", 0.0, 0.5, 0.1091], ["Ga", 0.1667, 0.8333, 0.1091], ["Ga", 0.0, 0.0, 0.1091], ["Ga", 0.1667, 0.3333, 0.1091], ["Ga", 0.3333, 0.6667, 0.1091], ["Ga", 0.3333, 0.1667, 0.1091], ["Ga", 0.5, 0.5, 0.1091], ["Ga", 0.6667, 0.8333, 0.1091], ["Ga", 0.5, 0.0, 0.1091], ["Ga", 0.6667, 0.3333, 0.1091], ["Ga", 0.8333, 0.6667, 0.1091], ["Ga", 0.8333, 0.1667, 0.1091], ["N", 0.1667, 0.6667, 0.1225], ["N", 0.3333, 1.0, 0.1225], ["N", 0.1667, 0.1667, 0.1225], ["N", 0.3333, 0.5, 0.1225], ["N", 0.5, 0.8333, 0.1225], ["N", 0.5, 0.3333, 0.1225], ["N", 0.6667, 0.6667, 0.1225], ["N", 0.8333, 1.0, 0.1225], ["N", 0.6667, 0.1667, 0.1225], ["N", 0.8333, 0.5, 0.1225], ["N", 0.0, 0.8333, 0.1225], ["N", 1.0, 0.3333, 0.1225], ["Ga", 0.1667, 0.6667, 0.1636], ["Ga", 0.3333, 1.0, 0.1636], ["Ga", 0.1667, 0.1667, 0.1636], ["Ga", 0.3333, 0.5, 0.1636], ["Ga", 0.5, 0.8333, 0.1636], ["Ga", 0.5, 0.3333, 0.1636], ["Ga", 0.6667, 0.6667, 0.1636], ["Ga", 0.8333, 1.0, 0.1636], ["Ga", 0.6667, 0.1667, 0.1636], ["Ga", 0.8333, 0.5, 0.1636], ["Ga", 0.0, 0.8333, 0.1636], ["Ga", 1.0, 0.3333, 0.1636], ["N", 0.0, 0.5, 0.1771], ["N", 0.1667, 0.8333, 0.1771], ["N", 0.0, 0.0, 0.1771], ["N", 0.1667, 0.3333, 0.1771], ["N", 0.3333, 0.6667, 0.1771], ["N", 0.3333, 0.1667, 0.1771], ["N", 0.5, 0.5, 0.1771], ["N", 0.6667, 0.8333, 0.1771], ["N", 0.5, 0.0, 0.1771], ["N", 0.6667, 0.3333, 0.1771], ["N", 0.8333, 0.6667, 0.1771], ["N", 0.8333, 0.1667, 0.1771], ["Ga", 0.0, 0.5, 0.2182], ["Ga", 0.1667, 0.8333, 0.2182], ["Ga", 0.0, 0.0, 0.2182], ["Ga", 0.1667, 0.3333, 0.2182], ["Ga", 0.3333, 0.6667, 0.2182], ["Ga", 0.3333, 0.1667, 0.2182], ["Ga", 0.5, 0.5, 0.2182], ["Ga", 0.6667, 0.8333, 0.2182], ["Ga", 0.5, 0.0, 0.2182], ["Ga", 0.6667, 0.3333, 0.2182], ["Ga", 0.8333, 0.6667, 0.2182], ["Ga", 0.8333, 0.1667, 0.2182], ["N", 0.1667, 0.6667, 0.2316], ["N", 0.3333, 1.0, 0.2316], ["N", 0.1667, 0.1667, 0.2316], ["N", 0.3333, 0.5, 0.2316], ["N", 0.5, 0.8333, 0.2316], ["N", 0.5, 0.3333, 0.2316], ["N", 0.6667, 0.6667, 0.2316], ["N", 0.8333, 1.0, 0.2316], ["N", 0.6667, 0.1667, 0.2316], ["N", 0.8333, 0.5, 0.2316], ["N", 0.0, 0.8333, 0.2316], ["N", 1.0, 0.3333, 0.2316], ["H", 0.3333, 1.0, 0.2531], ["H", 0.1667, 0.1667, 0.2531], ["H", 0.3333, 0.5, 0.2531], ["H", 0.5, 0.8333, 0.2531], ["H", 0.6667, 0.6667, 0.2531], ["H", 0.6667, 0.1667, 0.2531], ["H", 0.8333, 0.5, 0.2531], ["H", 0.0, 0.8333, 0.2531], ["H", 1.0, 0.3333, 0.2531], ["O", 0.1618, 0.3863, 0.8642], ["Al", 0.6361, 0.5382, 0.7014], ["O", 0.4241, 0.8058, 0.877], ["Si", 0.1479, 0.0743, 0.7934], ["O", 0.3758, 0.7069, 0.7243], ["O", 0.2632, 0.2522, 0.677], ["Al", 0.1839, 0.8541, 0.6896], ["Al", 0.2721, 0.9597, 0.7426], ["O", 0.8317, 0.3876, 0.6742], ["O", 0.2011, 0.2378, 0.9056], ["O", 0.5226, 0.7504, 0.8301], ["O", 0.2668, 0.2238, 0.805], ["O", 0.6049, 0.4076, 0.6744], ["O", 0.6924, 0.3422, 0.625], ["O", 0.8784, 0.11, 0.8612], ["O", 0.2377, 0.0463, 0.9213], ["Al", 0.4666, 0.8131, 0.6405], ["O", 0.013, 0.3168, 0.9118], ["Al", 0.1596, 0.8697, 0.9275], ["Al", 0.0439, 0.3317, 0.7069], ["N", 0.9855, 0.7618, 0.6787], ["Al", 0.321, 0.1737, 0.8958], ["Si", 0.5931, 0.6487, 0.8336], ["O", 0.8124, 0.9859, 0.673], ["Al", 0.0119, 0.3407, 0.9476], ["N", 0.4838, 0.4226, 0.7237], ["O", 0.5187, 0.2236, 0.8231], ["O", 0.7064, 0.2371, 0.9113], ["N", 0.836, 0.2364, 0.9624], ["O", 0.8789, 0.5043, 0.9136], ["N", 0.8499, 0.1768, 0.6294], ["O", 0.0198, 0.9772, 0.814], ["N", 0.831, 0.5913, 0.7182], ["O", 0.9271, 0.8998, 0.8655], ["N", 0.5883, 0.0422, 0.8494], ["Al", 0.0597, 0.4546, 0.8504], ["O", 0.3682, 0.1429, 0.7342], ["Al", 0.1457, 0.653, 0.6387], ["Si", 0.4652, 0.8618, 0.7115], ["Si", 0.4222, 0.0645, 0.6479], ["N", 0.2317, 0.461, 0.6901], ["Al", 0.6538, 0.2906, 0.6881], ["Si", 0.6912, 0.1965, 0.9442], ["Al", 0.1669, 0.7569, 0.837], ["O", 0.6811, 0.4007, 0.8738], ["Si", 0.4525, 0.0744, 0.8435], ["O", 0.5446, 0.5069, 0.6264], ["O", 0.0528, 0.5146, 0.9611], ["Si", 0.0312, 0.1926, 0.7518], ["Al", 0.4881, 0.3392, 0.9474], ["O", 0.5887, 0.0238, 0.9476], ["O", 0.4884, 0.4959, 0.9591], ["N", 0.464, 0.9676, 0.6279], ["O", 0.0329, 0.0084, 0.9611], ["O", 0.9944, 0.2758, 0.7734], ["Al", 0.5506, 0.3606, 0.6395], ["O", 0.3751, 0.1115, 0.8682], ["Si", 0.3596, 0.9526, 0.7902], ["Al", 0.6596, 0.9148, 0.9371], ["Al", 0.6519, 0.7383, 0.8975], ["O", 0.4693, 0.3349, 0.9102], ["Al", 0.7785, 0.1813, 0.8481], ["O", 0.3077, 0.8473, 0.7639], ["O", 0.643, 0.6649, 0.6792], ["N", 0.0042, 0.7412, 0.8327], ["Al", 0.1973, 0.669, 0.9489], ["N", 0.0239, 0.0217, 0.6359], ["Si", 0.543, 0.8706, 0.8539], ["Al", 0.5943, 0.4738, 0.8879], ["Al", 0.3111, 0.3633, 0.7091], ["O", 0.6506, 0.3062, 0.7254], ["Al", 0.9301, 0.3574, 0.7944], ["Al", 0.6552, 0.6749, 0.6435], ["Si", 0.9318, 0.7767, 0.7124], ["O", 0.5407, 0.1389, 0.6719], ["O", 0.0164, 0.2443, 0.6714], ["N", 0.8829, 0.3535, 0.8648], ["Al", 0.7924, 0.9741, 0.7096], ["O", 0.1488, 0.6643, 0.6786], ["O", 0.2089, 0.3087, 0.6264], ["Al", 0.4477, 0.328, 0.8069], ["O", 0.5169, 0.5003, 0.8177], ["Al", 0.221, 0.1354, 0.6484], ["Al", 0.8848, 0.8713, 0.9436], ["Al", 0.4047, 0.5829, 0.94], ["Si", 0.498, 0.2947, 0.7406], ["Al", 0.9494, 0.5614, 0.6909], ["O", 0.2112, 0.7467, 0.9155], ["N", 0.808, 0.9264, 0.9135], ["O", 0.3453, 0.6696, 0.9638], ["O", 0.0688, 0.0826, 0.7647], ["Si", 0.7971, 0.3786, 0.8906], ["N", 0.2803, 0.5291, 0.9113], ["O", 0.055, 0.4835, 0.8148], ["O", 0.5724, 0.6011, 0.8683], ["O", 0.1045, 0.7836, 0.6262], ["O", 0.5415, 0.741, 0.9244], ["N", 0.3304, 0.92, 0.8253], ["Si", 0.9157, 0.1007, 0.6512], ["O", 0.6107, 0.7935, 0.6275], ["O", 0.97, 0.4436, 0.7182], ["Al", 0.2756, 0.6699, 0.8905], ["O", 0.26, 0.9928, 0.6636], ["O", 0.8333, 0.6894, 0.9606], ["Si", 0.1635, 0.3666, 0.8976], ["N", 0.3041, 0.6563, 0.6293], ["O", 0.995, 0.4929, 0.6277], ["O", 0.7587, 0.7441, 0.8259], ["N", 0.3917, 0.188, 0.6296], ["O", 0.1032, 0.8607, 0.7239], ["O", 0.6978, 0.6134, 0.9113], ["O", 0.6179, 0.2915, 0.9593], ["O", 0.4423, 0.8004, 0.6774], ["O", 0.5178, 0.0694, 0.782], ["Al", 0.8247, 0.4386, 0.739], ["O", 0.3479, 0.9173, 0.71], ["Si", 0.9287, 0.8359, 0.8339], ["Al", 0.297, 0.6399, 0.6921], ["O", 0.7788, 0.2283, 0.8122], ["O", 0.1615, 0.3035, 0.7315], ["Al", 0.6405, 0.2369, 0.7934], ["O", 0.1801, 0.8139, 0.9623], ["N", 0.1478, 0.3066, 0.9604], ["O", 0.6273, 0.9552, 0.7178], ["O", 0.8198, 0.7164, 0.6271], ["O", 0.1655, 0.6355, 0.8611], ["O", 0.9828, 0.8076, 0.9207], ["Al", 0.1955, 0.3556, 0.6598], ["Al", 0.8417, 0.335, 0.6393], ["O", 0.2376, 0.0036, 0.7803], ["O", 0.3355, 0.2063, 0.9628], ["O", 0.8063, 0.3816, 0.7732], ["Al", 0.8534, 0.6329, 0.9265], ["O", 0.8543, 0.8607, 0.7203], ["O", 0.9179, 0.1445, 0.7248], ["Si", 0.8469, 0.9759, 0.8784], ["Al", 0.9823, 0.8283, 0.6438], ["Al", 0.1727, 0.168, 0.9443], ["O", 0.5386, 0.323, 0.7744], ["O", 0.737, 0.8718, 0.9647], ["O", 0.6758, 0.8668, 0.8704]]}, "structure_after_r2scan": {"lattice_angstrom": [[9.567, 5.524, 0.0], [-9.567, 5.524, 0.0], [0.0, 0.0, 47.612]], "sites_fractional": [["Ga", 0.997, 0.4955, 0.5871], ["Ga", 0.1596, 0.8282, 0.5882], ["Ga", 0.0014, 0.0038, 0.5924], ["Ga", 0.1688, 0.3292, 0.59], ["Ga", 0.3244, 0.6589, 0.5905], ["Ga", 0.3387, 0.1659, 0.5894], ["Ga", 0.4989, 0.4988, 0.5876], ["Ga", 0.6564, 0.8281, 0.5888], ["Ga", 0.4919, 0.9935, 0.5899], ["Ga", 0.6679, 0.3303, 0.5858], ["Ga", 0.8285, 0.6698, 0.5886], ["Ga", 0.8294, 0.1594, 0.5902], ["N", 0.161, 0.6633, 0.575], ["N", 0.3266, 0.9956, 0.5755], ["N", 0.1681, 0.1627, 0.5764], ["N", 0.3317, 0.4967, 0.5759], ["N", 0.4925, 0.8282, 0.5754], ["N", 0.5009, 0.3327, 0.5749], ["N", 0.6628, 0.666, 0.5749], ["N", 0.8307, 0.9935, 0.5774], ["N", 0.6633, 0.1603, 0.5755], ["N", 0.833, 0.5036, 0.5756], ["N", 0.9962, 0.8363, 0.5763], ["N", 0.0002, 0.329, 0.5761], ["Ga", 0.1668, 0.6667, 0.5343], ["Ga", 0.3327, 0.9996, 0.5347], ["Ga", 0.1666, 0.1656, 0.5353], ["Ga", 0.3327, 0.4999, 0.5349], ["Ga", 0.4987, 0.8327, 0.5349], ["Ga", 0.4994, 0.3331, 0.5341], ["Ga", 0.6662, 0.667, 0.5342], ["Ga", 0.8335, 0.999, 0.5355], ["Ga", 0.6661, 0.1645, 0.5346], ["Ga", 0.8339, 0.5015, 0.5343], ["Ga", 0.9998, 0.8348, 0.5351], ["Ga", 0.0005, 0.3323, 0.5349], ["N", 0.0, 0.5, 0.5213], ["N", 0.1667, 0.8333, 0.5213], ["N", 0.0, 0.0, 0.5213], ["N", 0.1667, 0.3333, 0.5213], ["N", 0.3333, 0.6667, 0.5213], ["N", 0.3333, 0.1667, 0.5213], ["N", 0.5, 0.5, 0.5213], ["N", 0.6667, 0.8333, 0.5213], ["N", 0.5, 0.0, 0.5213], ["N", 0.6667, 0.3333, 0.5213], ["N", 0.8333, 0.6667, 0.5213], ["N", 0.8333, 0.1667, 0.5213], ["Ga", 0.0, 0.5, 0.4802], ["Ga", 0.1667, 0.8333, 0.4802], ["Ga", 0.0, 0.0, 0.4802], ["Ga", 0.1667, 0.3333, 0.4802], ["Ga", 0.3333, 0.6667, 0.4802], ["Ga", 0.3333, 0.1667, 0.4802], ["Ga", 0.5, 0.5, 0.4802], ["Ga", 0.6667, 0.8333, 0.4802], ["Ga", 0.5, 0.0, 0.4802], ["Ga", 0.6667, 0.3333, 0.4802], ["Ga", 0.8333, 0.6667, 0.4802], ["Ga", 0.8333, 0.1667, 0.4802], ["N", 0.1667, 0.6667, 0.4668], ["N", 0.3333, 1.0, 0.4668], ["N", 0.1667, 0.1667, 0.4668], ["N", 0.3333, 0.5, 0.4668], ["N", 0.5, 0.8333, 0.4668], ["N", 0.5, 0.3333, 0.4668], ["N", 0.6667, 0.6667, 0.4668], ["N", 0.8333, 1.0, 0.4668], ["N", 0.6667, 0.1667, 0.4668], ["N", 0.8333, 0.5, 0.4668], ["N", 0.0, 0.8333, 0.4668], ["N", 1.0, 0.3333, 0.4668], ["Ga", 0.1667, 0.6667, 0.4256], ["Ga", 0.3333, 1.0, 0.4256], ["Ga", 0.1667, 0.1667, 0.4256], ["Ga", 0.3333, 0.5, 0.4256], ["Ga", 0.5, 0.8333, 0.4256], ["Ga", 0.5, 0.3333, 0.4256], ["Ga", 0.6667, 0.6667, 0.4256], ["Ga", 0.8333, 1.0, 0.4256], ["Ga", 0.6667, 0.1667, 0.4256], ["Ga", 0.8333, 0.5, 0.4256], ["Ga", 0.0, 0.8333, 0.4256], ["Ga", 1.0, 0.3333, 0.4256], ["N", 0.0, 0.5, 0.4122], ["N", 0.1667, 0.8333, 0.4122], ["N", 0.0, 0.0, 0.4122], ["N", 0.1667, 0.3333, 0.4122], ["N", 0.3333, 0.6667, 0.4122], ["N", 0.3333, 0.1667, 0.4122], ["N", 0.5, 0.5, 0.4122], ["N", 0.6667, 0.8333, 0.4122], ["N", 0.5, 0.0, 0.4122], ["N", 0.6667, 0.3333, 0.4122], ["N", 0.8333, 0.6667, 0.4122], ["N", 0.8333, 0.1667, 0.4122], ["Ga", 0.0, 0.5, 0.3711], ["Ga", 0.1667, 0.8333, 0.3711], ["Ga", 0.0, 0.0, 0.3711], ["Ga", 0.1667, 0.3333, 0.3711], ["Ga", 0.3333, 0.6667, 0.3711], ["Ga", 0.3333, 0.1667, 0.3711], ["Ga", 0.5, 0.5, 0.3711], ["Ga", 0.6667, 0.8333, 0.3711], ["Ga", 0.5, 0.0, 0.3711], ["Ga", 0.6667, 0.3333, 0.3711], ["Ga", 0.8333, 0.6667, 0.3711], ["Ga", 0.8333, 0.1667, 0.3711], ["N", 0.1667, 0.6667, 0.3577], ["N", 0.3333, 1.0, 0.3577], ["N", 0.1667, 0.1667, 0.3577], ["N", 0.3333, 0.5, 0.3577], ["N", 0.5, 0.8333, 0.3577], ["N", 0.5, 0.3333, 0.3577], ["N", 0.6667, 0.6667, 0.3577], ["N", 0.8333, 1.0, 0.3577], ["N", 0.6667, 0.1667, 0.3577], ["N", 0.8333, 0.5, 0.3577], ["N", 0.0, 0.8333, 0.3577], ["N", 1.0, 0.3333, 0.3577], ["H", 0.3333, 1.0, 0.3362], ["H", 0.1667, 0.1667, 0.3362], ["H", 0.3333, 0.5, 0.3362], ["H", 0.5, 0.8333, 0.3362], ["H", 0.6667, 0.6667, 0.3362], ["H", 0.6667, 0.1667, 0.3362], ["H", 0.8333, 0.5, 0.3362], ["H", 0.0, 0.8333, 0.3362], ["H", 1.0, 0.3333, 0.3362], ["Ga", 0.0063, 0.5007, 0.9999], ["Ga", 0.1669, 0.8334, 0.9998], ["Ga", 0.0062, 0.0073, 0.0005], ["Ga", 0.1662, 0.3299, 0.9989], ["Ga", 0.3355, 0.6673, 0.0028], ["Ga", 0.3351, 0.1716, 0.0011], ["Ga", 0.4996, 0.5053, 0.0], ["Ga", 0.6796, 0.8408, 0.0016], ["Ga", 0.507, 0.0009, 1.0], ["Ga", 0.6678, 0.3318, 1.0], ["Ga", 0.8343, 0.669, 0.9988], ["Ga", 0.8382, 0.1762, 0.9994], ["N", 0.1695, 0.6701, 0.0144], ["N", 0.3388, 0.0024, 0.0114], ["N", 0.1709, 0.1668, 0.0151], ["N", 0.3341, 0.4997, 0.014], ["N", 0.5073, 0.837, 0.013], ["N", 0.5051, 0.3397, 0.013], ["N", 0.6683, 0.668, 0.0135], ["N", 0.842, 0.0111, 0.0142], ["N", 0.6646, 0.1664, 0.014], ["N", 0.8356, 0.5009, 0.0114], ["N", 0.0012, 0.835, 0.013], ["N", 0.0041, 0.3377, 0.0148], ["Ga", 0.1662, 0.6666, 0.0548], ["Ga", 0.3341, 0.0003, 0.054], ["Ga", 0.1665, 0.1669, 0.055], ["Ga", 0.3326, 0.4985, 0.0546], ["Ga", 0.5013, 0.8344, 0.0547], ["Ga", 0.5008, 0.3347, 0.0544], ["Ga", 0.6667, 0.6663, 0.0545], ["Ga", 0.8356, 0.0029, 0.0546], ["Ga", 0.6668, 0.1666, 0.0547], ["Ga", 0.8341, 0.5004, 0.0537], ["Ga", 0.0, 0.8337, 0.0541], ["Ga", 0.0009, 0.3338, 0.0546], ["N", 0.0, 0.5, 0.068], ["N", 0.1667, 0.8333, 0.068], ["N", 0.0, 0.0, 0.068], ["N", 0.1667, 0.3333, 0.068], ["N", 0.3333, 0.6667, 0.068], ["N", 0.3333, 0.1667, 0.068], ["N", 0.5, 0.5, 0.068], ["N", 0.6667, 0.8333, 0.068], ["N", 0.5, 0.0, 0.068], ["N", 0.6667, 0.3333, 0.068], ["N", 0.8333, 0.6667, 0.068], ["N", 0.8333, 0.1667, 0.068], ["Ga", 0.0, 0.5, 0.1091], ["Ga", 0.1667, 0.8333, 0.1091], ["Ga", 0.0, 0.0, 0.1091], ["Ga", 0.1667, 0.3333, 0.1091], ["Ga", 0.3333, 0.6667, 0.1091], ["Ga", 0.3333, 0.1667, 0.1091], ["Ga", 0.5, 0.5, 0.1091], ["Ga", 0.6667, 0.8333, 0.1091], ["Ga", 0.5, 0.0, 0.1091], ["Ga", 0.6667, 0.3333, 0.1091], ["Ga", 0.8333, 0.6667, 0.1091], ["Ga", 0.8333, 0.1667, 0.1091], ["N", 0.1667, 0.6667, 0.1225], ["N", 0.3333, 1.0, 0.1225], ["N", 0.1667, 0.1667, 0.1225], ["N", 0.3333, 0.5, 0.1225], ["N", 0.5, 0.8333, 0.1225], ["N", 0.5, 0.3333, 0.1225], ["N", 0.6667, 0.6667, 0.1225], ["N", 0.8333, 1.0, 0.1225], ["N", 0.6667, 0.1667, 0.1225], ["N", 0.8333, 0.5, 0.1225], ["N", 0.0, 0.8333, 0.1225], ["N", 1.0, 0.3333, 0.1225], ["Ga", 0.1667, 0.6667, 0.1636], ["Ga", 0.3333, 1.0, 0.1636], ["Ga", 0.1667, 0.1667, 0.1636], ["Ga", 0.3333, 0.5, 0.1636], ["Ga", 0.5, 0.8333, 0.1636], ["Ga", 0.5, 0.3333, 0.1636], ["Ga", 0.6667, 0.6667, 0.1636], ["Ga", 0.8333, 1.0, 0.1636], ["Ga", 0.6667, 0.1667, 0.1636], ["Ga", 0.8333, 0.5, 0.1636], ["Ga", 0.0, 0.8333, 0.1636], ["Ga", 1.0, 0.3333, 0.1636], ["N", 0.0, 0.5, 0.1771], ["N", 0.1667, 0.8333, 0.1771], ["N", 0.0, 0.0, 0.1771], ["N", 0.1667, 0.3333, 0.1771], ["N", 0.3333, 0.6667, 0.1771], ["N", 0.3333, 0.1667, 0.1771], ["N", 0.5, 0.5, 0.1771], ["N", 0.6667, 0.8333, 0.1771], ["N", 0.5, 0.0, 0.1771], ["N", 0.6667, 0.3333, 0.1771], ["N", 0.8333, 0.6667, 0.1771], ["N", 0.8333, 0.1667, 0.1771], ["Ga", 0.0, 0.5, 0.2182], ["Ga", 0.1667, 0.8333, 0.2182], ["Ga", 0.0, 0.0, 0.2182], ["Ga", 0.1667, 0.3333, 0.2182], ["Ga", 0.3333, 0.6667, 0.2182], ["Ga", 0.3333, 0.1667, 0.2182], ["Ga", 0.5, 0.5, 0.2182], ["Ga", 0.6667, 0.8333, 0.2182], ["Ga", 0.5, 0.0, 0.2182], ["Ga", 0.6667, 0.3333, 0.2182], ["Ga", 0.8333, 0.6667, 0.2182], ["Ga", 0.8333, 0.1667, 0.2182], ["N", 0.1667, 0.6667, 0.2316], ["N", 0.3333, 1.0, 0.2316], ["N", 0.1667, 0.1667, 0.2316], ["N", 0.3333, 0.5, 0.2316], ["N", 0.5, 0.8333, 0.2316], ["N", 0.5, 0.3333, 0.2316], ["N", 0.6667, 0.6667, 0.2316], ["N", 0.8333, 1.0, 0.2316], ["N", 0.6667, 0.1667, 0.2316], ["N", 0.8333, 0.5, 0.2316], ["N", 0.0, 0.8333, 0.2316], ["N", 1.0, 0.3333, 0.2316], ["H", 0.3333, 1.0, 0.2531], ["H", 0.1667, 0.1667, 0.2531], ["H", 0.3333, 0.5, 0.2531], ["H", 0.5, 0.8333, 0.2531], ["H", 0.6667, 0.6667, 0.2531], ["H", 0.6667, 0.1667, 0.2531], ["H", 0.8333, 0.5, 0.2531], ["H", 0.0, 0.8333, 0.2531], ["H", 1.0, 0.3333, 0.2531], ["O", 0.1563, 0.3921, 0.8658], ["Al", 0.6245, 0.5307, 0.7018], ["O", 0.4138, 0.7985, 0.8775], ["Si", 0.134, 0.0679, 0.7937], ["O", 0.3659, 0.7011, 0.7248], ["O", 0.2525, 0.2457, 0.6774], ["Al", 0.1739, 0.8485, 0.6901], ["Al", 0.259, 0.9536, 0.7435], ["O", 0.8213, 0.3805, 0.6744], ["O", 0.1958, 0.2398, 0.9062], ["O", 0.5094, 0.7466, 0.8304], ["O", 0.2537, 0.2194, 0.8044], ["O", 0.5953, 0.4005, 0.6747], ["O", 0.6854, 0.3376, 0.6251], ["O", 0.8693, 0.1059, 0.8605], ["O", 0.2285, 0.045, 0.9219], ["Al", 0.4576, 0.8061, 0.6411], ["O", 0.0004, 0.3043, 0.9129], ["Al", 0.1517, 0.8667, 0.9277], ["Al", 0.0321, 0.324, 0.7075], ["N", 0.9763, 0.7553, 0.679], ["Al", 0.3124, 0.173, 0.8962], ["Si", 0.5802, 0.6454, 0.8334], ["O", 0.8028, 0.9795, 0.6726], ["Al", 0.006, 0.3365, 0.9482], ["N", 0.4724, 0.4162, 0.7239], ["O", 0.5061, 0.2199, 0.8234], ["O", 0.6938, 0.2265, 0.9122], ["N", 0.8302, 0.236, 0.9632], ["O", 0.8627, 0.4932, 0.9149], ["N", 0.8416, 0.1717, 0.6293], ["O", 0.0074, 0.9756, 0.8147], ["N", 0.8201, 0.5838, 0.7183], ["O", 0.9131, 0.8916, 0.8657], ["N", 0.5768, 0.04, 0.8508], ["Al", 0.0463, 0.4496, 0.8505], ["O", 0.3551, 0.1363, 0.7343], ["Al", 0.1369, 0.647, 0.6393], ["Si", 0.4536, 0.8556, 0.7118], ["Si", 0.4131, 0.0582, 0.6482], ["N", 0.2197, 0.4532, 0.6909], ["Al", 0.6437, 0.2838, 0.6886], ["Si", 0.6853, 0.1961, 0.9452], ["Al", 0.1519, 0.7587, 0.8377], ["O", 0.6653, 0.39, 0.8749], ["Si", 0.4414, 0.0714, 0.8439], ["O", 0.5391, 0.502, 0.6264], ["O", 0.05, 0.511, 0.9615], ["Si", 0.0163, 0.1812, 0.7517], ["Al", 0.4829, 0.3395, 0.9475], ["O", 0.5812, 0.0214, 0.9517], ["O", 0.4818, 0.4952, 0.9594], ["N", 0.4538, 0.9601, 0.6282], ["O", 0.0275, 0.0035, 0.9612], ["O", 0.972, 0.2603, 0.7726], ["Al", 0.5438, 0.3554, 0.6398], ["O", 0.3623, 0.1091, 0.8685], ["Si", 0.3474, 0.9473, 0.7909], ["Al", 0.6534, 0.9127, 0.9374], ["Al", 0.6444, 0.7367, 0.8971], ["O", 0.4604, 0.3351, 0.9107], ["Al", 0.7686, 0.1792, 0.8487], ["O", 0.2957, 0.8418, 0.7646], ["O", 0.633, 0.6569, 0.6792], ["N", 0.9878, 0.7326, 0.8317], ["Al", 0.1929, 0.6597, 0.9467], ["N", 0.017, 0.0171, 0.6361], ["Si", 0.5314, 0.8676, 0.8542], ["Al", 0.5861, 0.472, 0.8879], ["Al", 0.2986, 0.3542, 0.7099], ["O", 0.6391, 0.2999, 0.7256], ["Al", 0.9147, 0.3449, 0.7945], ["Al", 0.6481, 0.6698, 0.6436], ["Si", 0.9204, 0.7687, 0.7126], ["O", 0.5319, 0.1325, 0.672], ["O", 0.0059, 0.2386, 0.6715], ["N", 0.8718, 0.3494, 0.8654], ["Al", 0.7805, 0.9658, 0.7093], ["O", 0.1383, 0.6569, 0.679], ["O", 0.2016, 0.3031, 0.627], ["Al", 0.4347, 0.3231, 0.8068], ["O", 0.5037, 0.4954, 0.8179], ["Al", 0.2138, 0.1331, 0.6484], ["Al", 0.8784, 0.8695, 0.9431], ["Al", 0.3994, 0.584, 0.9402], ["Si", 0.4856, 0.2881, 0.7408], ["Al", 0.9385, 0.5534, 0.6915], ["O", 0.2014, 0.7461, 0.9146], ["N", 0.8004, 0.9264, 0.9135], ["O", 0.3424, 0.6713, 0.964], ["O", 0.054, 0.0716, 0.7645], ["Si", 0.7846, 0.3701, 0.8909], ["N", 0.2603, 0.5303, 0.9141], ["O", 0.0448, 0.464, 0.8147], ["O", 0.5609, 0.5974, 0.8685], ["O", 0.0966, 0.7775, 0.6263], ["O", 0.5352, 0.7395, 0.9244], ["N", 0.3192, 0.9175, 0.826], ["Si", 0.9073, 0.0958, 0.6512], ["O", 0.6021, 0.7873, 0.6276], ["O", 0.9582, 0.4361, 0.7185], ["Al", 0.261, 0.6652, 0.8896], ["O", 0.2513, 0.987, 0.6638], ["O", 0.8262, 0.6855, 0.9606], ["Si", 0.1523, 0.3652, 0.8989], ["N", 0.2954, 0.6505, 0.6294], ["O", 0.9872, 0.4872, 0.6277], ["O", 0.7448, 0.7421, 0.8257], ["N", 0.3847, 0.1828, 0.6299], ["O", 0.0917, 0.8545, 0.7241], ["O", 0.6907, 0.6124, 0.9111], ["O", 0.6126, 0.2915, 0.9599], ["O", 0.43, 0.7926, 0.6777], ["O", 0.5049, 0.0641, 0.7824], ["Al", 0.8135, 0.4323, 0.7396], ["O", 0.3368, 0.9109, 0.7103], ["Si", 0.916, 0.8292, 0.8337], ["Al", 0.2851, 0.6321, 0.693], ["O", 0.7633, 0.219, 0.8125], ["O", 0.1487, 0.2946, 0.7321], ["Al", 0.6277, 0.2312, 0.7938], ["O", 0.1739, 0.8065, 0.9618], ["N", 0.1381, 0.298, 0.9613], ["O", 0.6166, 0.9488, 0.7176], ["O", 0.8133, 0.7131, 0.6272], ["O", 0.1512, 0.6326, 0.8605], ["O", 0.9748, 0.8042, 0.9207], ["Al", 0.1856, 0.35, 0.6604], ["Al", 0.8339, 0.3298, 0.6397], ["O", 0.224, 0.997, 0.7807], ["O", 0.3317, 0.206, 0.9631], ["O", 0.7933, 0.3745, 0.7736], ["Al", 0.8453, 0.6292, 0.9262], ["O", 0.8416, 0.8522, 0.7199], ["O", 0.9067, 0.1354, 0.7239], ["Si", 0.8367, 0.9727, 0.878], ["Al", 0.9756, 0.8235, 0.6442], ["Al", 0.1672, 0.1639, 0.9444], ["O", 0.5258, 0.3171, 0.7745], ["O", 0.732, 0.8699, 0.9647], ["O", 0.6649, 0.8646, 0.8706]]}, "definitions": "The barrier for holes is the channel's valence edge less the insulator's, and that for electrons is the insulator's conduction edge less the channel's. By our own rule, the glass's valence edge passes over one filled level for every 20 anions, which in oxides usually puts it 0.2 to 0.7 eV under the highest, and with nitrogen can put it further. Its conduction edge passes over up to as many empty levels that are spread over fewer than ten atoms.", "run_times": ["r²SCAN and HSE06 on the channel's crystal (4 atoms): 11 s on 16 vCPUs (Intel Xeon).", "melt, quench and vibrations of the glass with PET-MAD, 6 runs (125 atoms): 2,406 to 3,298 s each on 4 vCPUs (AMD EPYC).", "r²SCAN relaxation of the glass in the DFT code, 6 runs (125 atoms): 117 to 375 s each on 16 vCPUs (AMD EPYC, Intel Xeon).", "levels of the glass in the DFT code, once with HSE06 and twice with dielectric-dependent PBE0, 6 runs (125 atoms): 243 to 320 s each on 16 vCPUs (AMD EPYC, Intel Xeon).", "melt and quench of the insulator on the channel with PET-MAD, 10 runs (309 atoms): 877 to 7,105 s each on 16 vCPUs (AMD EPYC, Intel Xeon).", "r²SCAN relaxation of the stack in the DFT code, 10 runs (399 atoms): 389 to 1,146 s each on 16 vCPUs (AMD EPYC, Intel Xeon)."]}